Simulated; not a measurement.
{"formula": "YCuAg", "space_group": "C2/m", "property": "orbital make-up of the electronic states", "method": {"name": "r²SCAN, with Löwdin's projections of the states", "program": "our DFT code", "known_error": "In our tests on 61 crystals, our DFT code and VASP agreed within 0.05 eV on a centre and 1 point on a share nine times in ten, but another choice of orbitals often changes a share by 10 to 60% of itself, and typically moves a centre by 0.1 eV, or by 0.3 for an early metal's d and 0.7 for a metal's p."}, "notes": ["Our DFT code projects the states on free atoms' orbitals, made orthogonal by Löwdin's method, and our own script averages over energy, so counts and shares are approximate.", "A shell's centre is the mean energy of the middle 80% of its filled states, over all its element's atoms, and its marks are the means around their 10% and 90% points. Its count includes its share of the bonds, so a formally empty shell has one too.", "Energies are from the Fermi level, and states are counted down to −12 eV, or −17 for Y 4d. A shell may have gaps between its marks, so its centre is a mean and needn't be a level. Weight in a distant band can pull a mark far out, and the centre too.", "Densities of states are of both spins, and are converged to about 5%, except beside narrow peaks and in dips. Those at the Fermi level are averaged over about 0.1 eV, so beside a steep edge they take in its tail.", "The rest of the states lies in shells that aren't named, such as most elements' outer s, or in no orbital, as between the atoms. Most metals' empty p shells aren't projected on, so their neighbours' counts and shares take in part of that weight.", "The d shell of Y is wide enough to take in part of the neighbours' states, so its weight in the filled states and at the Fermi level can be too high."], "values": {"filled_shells": {"Y 4d": {"electrons_per_atom": 2.2, "centre_eV": -2.2, "lower_mark_eV": -5.3, "upper_mark_eV": -0.3}, "Cu 3d": {"electrons_per_atom": 9.7, "centre_eV": -3.25, "lower_mark_eV": -4.2, "upper_mark_eV": -2.6}, "Ag 4d": {"electrons_per_atom": 9.8, "centre_eV": -5.25, "lower_mark_eV": -5.9, "upper_mark_eV": -4.0}}, "states_at_the_fermi_level_per_eV_per_atom": 0.46, "mean_states_per_eV_per_atom_in_ranges_from_the_fermi_level": {"−1.5 to 0 eV": 0.43, "−0.3 to 0 eV": 0.48, "0 to 0.3 eV": 0.48, "0 to 1.5 eV": 0.69}, "shares_at_the_fermi_level_percent": {"Y 4d": 55, "Cu 3d": 5, "Ag 4d": 2, "the rest": 38}, "states_at_the_fermi_level_per_eV_per_atom_of_its_element": {"Y 4d": 0.75, "Cu 3d": 0.063, "Ag 4d": 0.03}}, "structure": {"cell": {"a": 9.919, "b": 4.004, "c": 7.108, "beta": 123.43}, "sites": [["Y", "4i", 0.0579, 0, 0.3011], ["Cu", "4i", 0.3621, 0, 0.3339], ["Ag", "4i", 0.3225, 0, 0.9147]], "relaxed_in": "r²SCAN", "starting_structure": "a calculated one from the Alexandria database"}, "ground_state": {"method": "r²SCAN", "program": "our DFT code", "energy_above_hull_meV_per_atom": 6, "magnetic_order": "none"}, "notes_on_the_results": {"notes": ["Within 1.5 eV of the Fermi level the density of states, per eV and atom and averaged over about 0.1 eV, is highest (0.95) at +1.00 eV. Within 1.5 eV of the Fermi level it is lowest (0.32) at the lower end of that range."]}, "run_times": {"this_property": ["Our DFT code, r²SCAN single point with density of states (6 atoms, 10×10×10 k-mesh, 19×19×19 k-mesh for the density of states): 53 s on 16 vCPUs (AMD EPYC)."]}}